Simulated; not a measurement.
{"formula": "RbCd4As2P", "space_group": "R-3m", "property": "orbital make-up of the electronic states", "method": {"name": "r²SCAN+rVV10, with Löwdin's projections of the states", "program": "our DFT code", "known_error": "In our tests on 61 crystals, our DFT code and VASP agreed within 0.05 eV on a centre and 1 point on a share nine times in ten, but another choice of orbitals often changes a share by 10 to 60% of itself, and typically moves a centre by 0.1 eV, or by 0.3 for an early metal's d and 0.7 for a metal's p."}, "notes": ["Our DFT code projects the states on free atoms' orbitals, made orthogonal by Löwdin's method, and our own script averages over energy, so counts and shares are approximate.", "A shell's centre is the mean energy of the middle 80% of its filled states, over all its element's atoms, and its marks are the means around their 10% and 90% points. Its count includes its share of the bonds, so a formally empty shell has one too.", "In our tests against measurement (in arXiv:1505.05245 and arXiv:2007.11150), r²SCAN put the d states of Zn and Cd 1.6 to 3.2 eV too high.", "Energies are from the Fermi level, and states are counted down to −17 eV. A shell may have gaps between its marks, so its centre is a mean and needn't be a level. Weight in a distant band can pull a mark far out, and the centre too.", "Densities of states are of both spins, and are converged to about 5%, except beside narrow peaks and in dips. Those at the Fermi level are averaged over about 0.1 eV, so beside a steep edge they take in its tail.", "The empty d shell of Rb isn't projected on, though those of Ca, Sr and Ba are. So the other atoms' figures take in part of that weight, and can read up to about a fifth higher than they would beside one of those three.", "The rest of the states lies in shells that aren't named, such as most elements' outer s, or in no orbital, as between the atoms. Most metals' empty p shells aren't projected on, so their neighbours' counts and shares take in part of that weight.", "These states are calculated without spin–orbit coupling, which would split Rb 4p."], "caution": "The crystal's structure or ground state is in some doubt; see the notes after the results.", "structure": {"cell": {"a": 4.45, "c": 36.466}, "sites": [["Rb", "3a", 0, 0, 0], ["Cd", "6c", 0, 0, 0.1961], ["Cd", "6c", 0, 0, 0.4149], ["As", "6c", 0, 0, 0.2687], ["P", "3b", 0, 0, 0.5]], "relaxed_in": "r²SCAN+rVV10", "starting_structure": "a calculated one from the Open Quantum Materials Database"}, "values": {"filled_shells": {"Rb 4p": {"electrons_per_atom": 6.0, "centre_eV": -11.79, "lower_mark_eV": -12.1, "upper_mark_eV": -11.2}, "Cd 4d": {"electrons_per_atom": 10.0, "centre_eV": -9.01, "lower_mark_eV": -9.6, "upper_mark_eV": -8.4}, "As 4s": {"electrons_per_atom": 1.8, "centre_eV": -10.55, "lower_mark_eV": -12.0, "upper_mark_eV": -6.3}, "As 4p": {"electrons_per_atom": 4.6, "centre_eV": -2.22, "lower_mark_eV": -5.2, "upper_mark_eV": -0.8}, "P 3p": {"electrons_per_atom": 4.7, "centre_eV": -2.97, "lower_mark_eV": -6.0, "upper_mark_eV": -1.0}}, "states_at_the_fermi_level_per_eV_per_atom": 0.025, "mean_states_per_eV_per_atom_in_ranges_from_the_fermi_level": {"−1.5 to 0 eV": 0.39, "−0.3 to 0 eV": 0.065, "0 to 0.3 eV": 0.011, "0 to 1.5 eV": 0.11}, "shares_at_the_fermi_level_percent": {"As 4p": 73, "P 3p": 10, "Cd 4d": 4, "the rest": 12}, "states_at_the_fermi_level_per_eV_per_atom_of_its_element": {"Cd 4d": 0.002, "As 4s": 0.0, "As 4p": 0.072, "P 3p": 0.019}}, "ground_state": {"method": "r²SCAN+rVV10", "program": "our DFT code", "energy_above_hull_meV_per_atom": 11, "magnetic_order": "none"}, "notes_on_the_results": {"notes": ["Within 1.5 eV of the Fermi level the density of states, per eV and atom and averaged over about 0.1 eV, is highest (0.66) at −1.30 eV. It stays above half of that from −2.83 to −0.63 eV, which reaches beyond those 1.5 eV. Within 1.5 eV of the Fermi level it is lowest (0.011) at +0.10 eV.", "The remaining notes are on the crystal's structure and ground state.", "The ground state's bands, in r²SCAN+rVV10, touch or overlap only slightly, and that functional can close a real gap."]}, "run_times": {"this_property": ["Our DFT code, r²SCAN+rVV10 single point with density of states (8 atoms, 9×9×9 k-mesh, 17×17×17 k-mesh for the density of states): 25 s on 16 vCPUs (AMD EPYC)."]}}